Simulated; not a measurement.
{"formula": "HfZr3O8", "space_group": "I-42m", "property": "point defect", "of": {"defect": "Zr on Hf's site"}, "method": {"name": "r²SCAN supercell at one k-point, searched from several starting structures in PBEsol, relaxed in VASP, given its energies by single points in our DFT code, corrected for its size, and set against HSE06's band edges, with VASP's changes of energy in a larger supercell of 144 atoms", "program": "VASP 6.6.1 for the supercells' structures, with our DFT code for their energies, our DFT code for the band edges and the permittivity, and pydefect 0.10.1 for the correction", "known_error": "This sort of defect wasn't checked systematically, but donors' levels deeper than 0.1 eV were 0.4 eV from measured ones on average, and anion vacancies' 0.6 eV; formation energies were 0.5 eV off for Schottky and Frenkel pairs, nearly all in halides, and a like calculation of neutral oxygen vacancies was 0.8 eV off; those tests had no larger supercell. All those tests but the oxygen vacancies' had VASP's energies for the supercells, and not our DFT code's. The cells weren't relaxed again in our DFT code, which would usually change the energies only slightly. A capture's relaxation and emission peak are more sensitive to that."}, "notes": ["Charges from +2 to −2 were calculated, in a supercell of 60 atoms whose images lie 9.6 Å apart. There, at one mean-value k-point, away from Γ, VASP relaxed 18 defect structures with PBEsol, and then, with r²SCAN, the best at each charge that the defect held. A relaxation stops, often at its first step in the second functional, once it is predicted to gain under 4 meV more in the first or 8 meV in the second, and that gain is counted. One that runs out of steps may have up to 50 meV left. The size correction (after Kumagai and Oba) uses a static permittivity of 18 to 86 by axis.", "Where Zr has a partly filled d or f shell, its levels are less sure, since r²SCAN misplaces such a shell.", "The remaining notes are on the crystal's structure and ground state.", "The gap in r²SCAN is typically 20 to 30% too narrow, by our tests."], "caution": "Some of these results are doubtful; see the notes after them.", "values": {"host_band_gap_eV": 5.83, "stable_charges": [2, 0], "transition_levels": [{"charges": "+2/0", "above_valence_band_eV": 1.2, "below_conduction_band_eV": 4.63}], "formation_energy_with_fermi_level_at_valence_band_top_eV": {"+2": -2.47, "+1": -0.77, "0": -0.07}, "formation_energy_with_fermi_level_in_mid_gap_eV": -0.07, "growth_for_these_energies": {"favours_the_defect": "most", "chemical_potentials_from_elements_at_0_K_eV": {"Zr": -0.4, "Hf": -0.57}, "in_equilibrium_with": ["the phases into which the crystal would decompose, in its place", "solid ZrO₂ from the Materials Project"]}, "capture_of_a_carrier": {"charge_before": 2, "captures": "electron", "zero_phonon_line_eV": 4.13, "relaxation_energy_eV": null, "mean_phonon_energy_meV": null, "huang_rhys_factor": null, "classical_barrier_to_nonradiative_capture_eV": null, "emission_peak_if_radiative_eV": null, "emission_width_at_300_K_eV": null}}, "structure": {"cell": {"a": 5.084, "c": 10.444}, "sites": [["Hf", "2a", 0, 0, 0], ["Zr", "2b", 0, 0, 0.5], ["Zr", "4d", 0, 0.5, 0.25], ["O", "8i", 0.2487, 0.2487, 0.098], ["O", "8i", 0.2501, 0.2501, 0.8487]], "relaxed_in": "r²SCAN", "starting_structure": "an ordered model of a disordered alloy, made by putting other elements into a structure from the Materials Project or the Crystallography Open Database and relaxing it with the learned potential PET-OMat"}, "ground_state": {"method": "r²SCAN", "program": "our DFT code", "energy_above_hull_meV_per_atom": 32, "magnetic_order": "none"}, "notes_on_the_results": {"notes": ["Aligned by the mean electrostatic potential, HSE06's valence-band top lies 0.71 eV below r²SCAN's, and its conduction-band bottom 0.41 eV above r²SCAN's, whose gap is 4.71 eV with the supercell's settings. These values leave out spin–orbit coupling, which hardly changes the ground state's gap. Unless it is said below, a deep level stays put while those edges move, so its depth changes by that edge's shift.", "The formation energies and levels are from single points in our DFT code with r²SCAN, at the same k-point, on the structures that VASP relaxed: the perfect cell's and the defect's at charges of +2, +1 and 0, and also as the trapped hole distorts it. The elements' energies are our DFT code's too, as the chemical potentials are. The structures, the spins, the orbitals that decide which states count, the changes in the larger supercell and the relaxation that follows a capture are VASP's. So are r²SCAN's own gap and band edges above, and the energy by which the perfect crystal traps a carrier, which therefore compares only roughly with the energies here.", "With r²SCAN, VASP also relaxed the states that are stable or nearly so in a larger supercell, of 144 atoms whose images lie 12.0 Å apart, and corrected them likewise. That changed their energies by +0.03 eV at +2, −0.11 eV at +1 and 0.00 eV at 0. The results include those changes, while the structures, the relaxation that follows a capture and any other state's energy are the first cell's. Counting from the valence-band top, the first cell alone gave (+2/0) at 1.21 eV.", "The level (+2/0) takes more than one electron at once (negative U), and there the charge +1 lies 0.50 eV higher.", "At a charge of 0, it has 8 O at 2.07 to 2.41 Å, where Hf had 8 O at 2.06 to 2.39 Å. At a charge of +2, it has 7 O at 2.01 to 2.30 Å, where Hf had 8 O at 2.06 to 2.39 Å, and lies 0.3 Å off the site, and one O atom has moved 1.2 Å off its site.", "These energies put the crystal 32 meV per atom above its competing phases of other formulas, so it is taken as level with them, which narrows the chemical potentials' range or fixes them.", "At a charge of +2 the defect can capture an electron from the conduction-band bottom, which frees 4.13 eV. The energy that the atoms then give to phonons is uncertain, since before they move the captured carrier may lie partly in a band, so it isn't given, and nor is what follows from it. Any error in HSE06's gap passes into these energies. This capture is at the level (+2/+1), 1.70 eV above the valence-band top and 4.13 eV below the conduction-band bottom. That isn't among the levels above, since the state at a charge of +1 misses being stable by 0.50 eV where it comes nearest. In that state, with one unpaired electron and 79% of the atoms' spin on two O, it has 8 O at 2.03 to 2.57 Å, where Hf had 8 O at 2.06 to 2.39 Å. The electron is taken from its band's edge, though by this method it first traps itself in this crystal, by 0.31 eV, which would lower the zero-phonon line by as much.", "O₂ is taken as no richer than at 1000 K and 1 bar, and all else is at 0 K. With the Fermi level less than 1.24 eV above the valence-band top its energy is below zero, so it would form until it had pushed the Fermi level back. When neutral it costs about nothing, so it mixes freely with the host.", "By this method, but for the move of the valence-band top to HSE06's, the last hole at a charge of +2 is bound hardly more deeply, if at all, than one that traps itself in the perfect crystal, which gains 0.64 eV with its self-interaction avoided. So it may belong or pass to the host, and that charge may not be stable. An electron that might trap itself beside it wasn't sought. This Zr has no valence electron left to give once the defect's charge is 0, so at +2 the further holes are on the host's atoms, some of which may have formed a new bond. Only the nearest neighbours are listed, so longer bonds may be left out. HSE06 often makes so wide a gap too narrow, by a few tenths of an eV or, in the widest, by over 2 eV, so levels may lie further from one edge or both than is given, and one just inside the true gap may be missed. The edges' error also passes into the formation energies of charged states, and of those with a shallow or localised carrier."]}, "run_times": {"this_property": ["Our DFT code, HSE06 single point with band energies (12 atoms, 75 k-points, bands at 7 k-points): 78 s on 16 vCPUs (AMD EPYC).", "Our DFT code, r²SCAN single point with band energies, 2 runs (12 atoms, 147 k-points): 10 s (bands at 4 k-points) and 12 s (bands at 15 k-points) on 4 vCPUs.", "Our DFT code, r²SCAN DFPT Γ-point phonons, permittivity and Born charges with their ground state (12 atoms, 75 k-points, 75-point k-mesh for the density and further k-points of its own for the field's response): 21 s on 16 vCPUs (AMD EPYC).", "pydefect, finite-size charge corrections, 28 runs: 1 to 3 s each on 4 vCPUs (AMD EPYC), summing to 56 s.", "Our DFT code, r²SCAN single point, 5 runs (60 atoms, 1 k-point): from 17 s (charged cell) to 41 s on 4 vCPUs (Intel Xeon), summing to 2.1 min.", "Its runs, timed or not, include those on the perfect crystal, and any on an element, but not those behind its hull of competing phases."]}}